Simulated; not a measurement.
{"formula": "Ti3IrPtIn3", "space_group": "P-6", "property": "magnetic moments under pressure", "method": {"name": "r²SCAN, from cells of slightly less and more volume with the shape and atoms relaxed, at 0 K", "program": "dft", "known_error": "In our tests of r²SCAN on three strongly magnetic metals, the net moment's fall with pressure was within 12% of the measured one in two of them, but three times too small in YFe₂, and in 29 crystals whose d ln m/d ln V was 1 or more, another meta-GGA found no magnetic order in half, and typically differed by a factor of two in the rest."}, "notes": ["The values leave out spin–orbit coupling."], "caution": "The crystal's structure or ground state is in some doubt; see the notes after the results.", "structure": {"cell": {"a": 7.389, "c": 3.025}, "sites": [["Ti", "3j", 0.0744, 0.3245, 0], ["Ir", "1b", 0, 0, 0.5], ["Pt", "1d", "1/3", "2/3", 0.5], ["In", "3k", 0.4316, 0.3361, 0.5]], "relaxed_in": "r²SCAN", "starting_structure": "a calculated one from the Open Quantum Materials Database"}, "values": {"log_moment_slope_with_log_volume": 2.59, "hydrostatic_bulk_modulus_GPa": 140}, "ground_state": {"method": "r²SCAN", "program": "dft", "energy_above_hull_meV_per_atom": 2, "magnetic_order": "ferrimagnetic", "kind_of_order_is_decided_in_this_method": false}, "notes_on_the_results": {"notes": ["With 2% less and more volume (steps of 0.02 in ln V), and the shape and atoms relaxed, in the same magnetic order, the pressure changes by +2.93 and −2.66 GPa, which is a bulk modulus of 140 GPa. Each 1% of volume changes a by 0.31% and c by 0.37%.", "The integral of the spin density's size, which is 0.14 μB per atom, changes by −4.94% when squeezed and by +5.43% when stretched, so d ln m/d ln V is 2.59. The net moment changes by −0.005 and +0.006 μB per formula unit.", "The remaining notes are on the crystal's structure and ground state.", "DFT often gives a metal weak moments that the real one lacks, so this one's may not be real.", "In its magnetic order, a distortion strains the crystal by up to 0.3% and shifts atoms by up to 0.03 Å, which is averaged out in the structure that is given."]}, "run_times": {"this_property": ["r²SCAN relaxation in a fixed cell, 9 runs (8 atoms, 624 k-points, spin-polarised): from 80 s (3 steps) to 3.8 min (4 steps) on 16 vCPUs (AMD EPYC), summing to 17 min."]}}